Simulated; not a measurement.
{"material": "Cr(110) on SrO(001) (rock salt structure)", "family": "metal films on oxides and halides", "design": {"metal": "Cr(110)", "substrate": "SrO(001)"}, "interface": "Cr(110) on SrO(001) (rock salt structure)", "metal_structure": "bcc", "model": "A clean film on a clean face, at 0 K. It is strained to a common cell with at least six of its atoms to a layer, and never to a smaller one or a multiple of that, even where the two lattices match, so it usually meets the face at many different sites. The work of adhesion is the work to part them, or twice the metal's surface energy if that is less. The contact angle follows from it by the Young–Dupré equation.", "method": "r²SCAN+rVV10 with PAW at 450 eV, in our DFT code. The learned potential PET-MAD searched for the face's reconstruction and the film's placing, and DFT relaxed the lowest that it found, with the ceramic's lower half held and the film's outer layers rigid. There is no dipole correction. Each material's crystal and surface energy, and an insulator's band edges, were calculated once beforehand, and aren't among this design's timed runs.", "check_against_measurements": {"summary": "The work of adhesion was compared with published wetting, mostly read at second hand (Harding 1970, Ogino 1973, Li 1992, Gladkikh 2015, and others). Nearly all is of liquid drops, whose works were divided by 0.78, the median ratio of the liquids' measured tensions to the calculated surface energies. On 46 pairs, changes were 0.73 J/m² off, against 0.84 for predicting none, but changes of substrate alone were no better than predicting none, and Fe, Co and Ni on silica came out about 1 J/m² too low. So the least change is supported only for a change of metal. A single contact angle, fitted to all pairs, does better, at 0.60. Pairs that reacted in the laboratory were left out, though some are allowed here, such as Ti on MgO. The angle was not scored, and the height and the barrier are unchecked. Three pairs that were found later, on Y₂O₃ and BaTiO₃, were missed by 0.4 to 0.6 J/m², and leave those figures nearly as they are. Only 16 of the listed crystals were compared, so the rest are unchecked, as are films of Sb, Bi and compounds.", "properties": {"work of adhesion": {"bar": "missed, with an error in a change of 0.73 J/m² where at most 0.45 was allowed, and 73% of signs right where 80% were needed", "least_change_taken_as_resolved": "0.8 J/m²"}}, "failed": {"a work of adhesion's change between two substrates": "an error in a change of 0.68 J/m², against a bar of 0.45 and 0.60 for predicting no change"}}, "warnings": ["This method makes chromium far too magnetic, with 2.4 to 2.8 μB inside test films and a lattice constant of 2.945 Å in our DFT code, and 2.7 μB and 2.950 Å for the crystal in VASP, against a measured 0.62 μB and 2.884 Å (as quoted by Harris-Lee et al. 2021, arXiv:2103.02532). Held nonmagnetic, in cells of other strains, its surface energy was a quarter higher, and its work to part about 0.1 J/m² higher on three oxides and 1.0 higher on one nitride. So its values needn't be real chromium's.", "The pair was screened for reactions by a potential with no spin, which can miss this metal's."], "caution": "Some of these results are doubtful; see the notes after them.", "work_of_adhesion_J_per_m2": 1.18, "work_to_part_J_per_m2": 1.18, "work_to_part_before_sides_relax_J_per_m2": 2.04, "work_to_part_by_PET_MAD_J_per_m2": 0.84, "given_back_as_sides_relax_J_per_m2": {"film": 0.49, "ceramic": 0.37}, "contact_angle_degrees": 129, "metal_surface_energy_J_per_m2": 3.13, "ceramic_surface_energy_mean_of_both_faces_J_per_m2": 0.76, "first_layer_above_highest_ceramic_atom_angstrom": 2.72, "first_layer_to_nearest_ceramic_atom": {"Cr–O": {"least_angstrom": 1.91, "mean_angstrom": 3.32, "film_atoms": 18, "film_atoms_near_the_least": 4, "near_means_within_angstrom": 0.35}, "Cr–Sr": {"least_angstrom": 3.24, "mean_angstrom": 3.4, "film_atoms": 18, "film_atoms_near_the_least": 16, "near_means_within_angstrom": 0.35}}, "in_the_top_angstrom_of_a_cell_of_the_bare_face": "1 Sr and 1 O", "area_angstrom2": 105.7, "film_principal_strains": [0.0077, -0.0499], "angle_as_laid_between_film_shortest_in_plane_bond_and_face_shortest_repeat_degrees": 24.4, "k_mesh": [5, 2, 1], "electron_barrier_with_HSE06_edges_eV": 1.93, "ceramic_HSE06_gap_on_its_mesh_eV": 4.79, "barrier_range_over_the_middle_atoms_eV": 1.03, "barrier_definition": "The bulk's HSE06 conduction edge, lined up on the electrostatic potential at the slab's middle atoms, less the slab's r²SCAN+rVV10 Fermi level. The range is the span of those atoms' line-ups. That span is between single sites of a thin, relaxed slab, and isn't the mean's error. In 173 test designs the innermost atoms alone moved the mean by at most about 0.25 eV.", "bulk_HSE06_and_r2SCAN_edges_seconds_on_16_CPUs": 6, "structure_relaxed_by_PET_MAD": {"cell_angstrom": [[3.635, 3.635, 0.0], [-14.539, 14.539, 0.0], [0.0, 0.0, 27.764]], "elements": ["O", "O", "O", "O", "O", "O", "O", "O", "Sr", "Sr", "Sr", "Sr", "Sr", "Sr", "Sr", "Sr", "O", "O", "O", "O", "O", "O", "O", "O", "Sr", "Sr", "Sr", "Sr", "Sr", "Sr", "Sr", "Sr", "O", "O", "O", "O", "O", "O", "O", "O", "Sr", "Sr", "Sr", "Sr", "Sr", "Sr", "Sr", "Sr", "O", "O", "O", "O", "O", "O", "O", "O", "Sr", "Sr", "Sr", "Sr", "Sr", "Sr", "Sr", "Sr", "Cr", "Cr", "Cr", "Cr", "Cr", "Cr", "Cr", "Cr", "Cr", "Cr", "Cr", "Cr", "Cr", "Cr", "Cr", "Cr", "Cr", "Cr", "Cr", "Cr", "Cr", "Cr", "Cr", "Cr", "Cr", "Cr", "Cr", "Cr", "Cr", "Cr", "Cr", "Cr", "Cr", "Cr", "Cr", "Cr", "Cr", "Cr", "Cr", "Cr", "Cr", "Cr", "Cr", "Cr", "Cr", "Cr", "Cr", "Cr", "Cr", "Cr", "Cr", "Cr", "Cr", "Cr", "Cr", "Cr", "Cr", "Cr", "Cr", "Cr", "Cr", "Cr", "Cr", "Cr", "Cr", "Cr", "Cr", "Cr", "Cr", "Cr", "Cr", "Cr"], "positions_angstrom": [[-9.087, 12.721, 5.555], [-9.087, 16.356, 5.555], [-5.452, 9.086, 5.555], [-5.452, 12.721, 5.555], [-1.817, 5.451, 5.555], [-1.817, 9.086, 5.555], [-12.722, 16.356, 5.555], [1.817, 5.451, 5.555], [-7.27, 14.538, 5.5], [-10.904, 14.538, 5.5], [-3.635, 10.904, 5.5], [-7.27, 10.904, 5.5], [-0.0, 7.269, 5.5], [-3.635, 7.269, 5.5], [-10.904, 18.173, 5.5], [-0.0, 3.634, 5.5], [-10.904, 10.904, 8.036], [-10.904, 14.539, 8.036], [-7.27, 7.27, 8.036], [-7.27, 10.904, 8.036], [-3.635, 3.635, 8.036], [-3.635, 7.27, 8.036], [-0.0, 0.0, 8.036], [0.0, 3.635, 8.036], [-9.087, 12.722, 8.036], [-12.722, 12.722, 8.036], [-5.452, 9.087, 8.036], [-9.087, 9.087, 8.036], [-1.817, 5.452, 8.036], [-5.452, 5.452, 8.036], [1.817, 1.817, 8.036], [-1.817, 1.817, 8.036], [-9.01, 12.656, 10.66], [-12.719, 12.722, 10.614], [-5.48, 9.099, 10.755], [-8.988, 9.016, 10.769], [-1.787, 5.438, 10.753], [-5.45, 5.451, 10.681], [1.745, 1.883, 10.66], [-1.914, 1.886, 10.768], [-10.909, 10.922, 10.618], [-10.902, 14.538, 10.583], [-7.27, 7.26, 10.581], [-7.262, 10.919, 10.6], [-3.631, 3.642, 10.576], [-3.633, 7.269, 10.605], [0.009, -0.019, 10.618], [-0.004, 3.618, 10.601], [-10.856, 10.868, 12.99], [-10.897, 14.539, 12.977], [-7.264, 7.119, 13.847], [-7.01, 10.84, 13.822], [-3.619, 3.779, 13.861], [-3.628, 7.265, 12.968], [-14.57, 14.576, 12.991], [-0.24, 3.693, 13.815], [-9.166, 12.848, 13.296], [-12.715, 12.72, 13.232], [-5.354, 8.919, 13.4], [-9.132, 9.229, 13.395], [-1.904, 5.611, 13.399], [-5.446, 5.447, 13.281], [-12.632, 16.227, 13.295], [-1.761, 1.669, 13.396], [-12.379, 17.825, 16.401], [-9.596, 17.418, 16.381], [-11.207, 21.833, 15.618], [-17.231, 22.672, 16.356], [-14.544, 22.015, 15.71], [-16.466, 26.692, 16.398], [-22.121, 27.558, 16.341], [-19.27, 27.209, 16.381], [-21.314, 31.595, 16.366], [-10.58, 19.665, 16.343], [-11.385, 15.634, 16.364], [-13.434, 20.005, 16.379], [-15.467, 24.558, 16.355], [-16.233, 20.541, 16.401], [-18.156, 25.232, 15.7], [-20.318, 29.405, 16.401], [-21.481, 25.418, 15.624], [-23.107, 29.807, 16.38], [-11.979, 19.933, 18.194], [-9.167, 19.476, 18.242], [-14.828, 20.272, 18.179], [-16.847, 24.717, 18.188], [-14.048, 24.256, 18.18], [-19.692, 25.143, 18.148], [-21.723, 29.565, 18.241], [-18.906, 29.182, 18.219], [-24.536, 29.969, 18.251], [-10.978, 17.659, 18.243], [-22.704, 31.795, 18.251], [-13.795, 18.045, 18.222], [-15.853, 22.51, 18.188], [-13.015, 22.082, 18.135], [-18.656, 22.969, 18.18], [-20.724, 27.293, 18.193], [-17.874, 26.955, 18.175], [-23.534, 27.75, 18.244], [-12.414, 17.857, 20.181], [-9.587, 17.453, 20.181], [-11.606, 21.896, 20.181], [-17.26, 22.703, 20.181], [-14.433, 22.3, 20.181], [-16.452, 26.742, 20.181], [-22.106, 27.55, 20.181], [-19.28, 27.146, 20.181], [-21.299, 31.588, 20.181], [-10.596, 19.674, 20.181], [-11.404, 15.636, 20.181], [-13.424, 20.078, 20.181], [-15.443, 24.521, 20.181], [-16.25, 20.482, 20.181], [-18.27, 24.925, 20.181], [-20.289, 29.367, 20.181], [-21.097, 25.328, 20.181], [-23.116, 29.771, 20.181], [-12.01, 19.876, 22.264], [-9.183, 19.473, 22.264], [-14.837, 20.28, 22.264], [-16.856, 24.723, 22.264], [-14.029, 24.319, 22.264], [-19.683, 25.127, 22.264], [-21.703, 29.569, 22.264], [-18.876, 29.165, 22.264], [-24.53, 29.973, 22.264], [-11.0, 17.655, 22.264], [-22.712, 31.79, 22.264], [-13.827, 18.059, 22.264], [-15.847, 22.502, 22.264], [-13.02, 22.098, 22.264], [-18.674, 22.905, 22.264], [-20.693, 27.348, 22.264], [-17.866, 26.944, 22.264], [-23.52, 27.752, 22.264]]}, "structure_relaxed_by_DFT": {"cell_angstrom": [[3.635, 3.635, 0.0], [-14.539, 14.539, 0.0], [0.0, 0.0, 27.764]], "elements": ["O", "O", "O", "O", "O", "O", "O", "O", "Sr", "Sr", "Sr", "Sr", "Sr", "Sr", "Sr", "Sr", "O", "O", "O", "O", "O", "O", "O", "O", "Sr", "Sr", "Sr", "Sr", "Sr", "Sr", "Sr", "Sr", "O", "O", "O", "O", "O", "O", "O", "O", "Sr", "Sr", "Sr", "Sr", "Sr", "Sr", "Sr", "Sr", "O", "O", "O", "O", "O", "O", "O", "O", "Sr", "Sr", "Sr", "Sr", "Sr", "Sr", "Sr", "Sr", "Cr", "Cr", "Cr", "Cr", "Cr", "Cr", "Cr", "Cr", "Cr", "Cr", "Cr", "Cr", "Cr", "Cr", "Cr", "Cr", "Cr", "Cr", "Cr", "Cr", "Cr", "Cr", "Cr", "Cr", "Cr", "Cr", "Cr", "Cr", "Cr", "Cr", "Cr", "Cr", "Cr", "Cr", "Cr", "Cr", "Cr", "Cr", "Cr", "Cr", "Cr", "Cr", "Cr", "Cr", "Cr", "Cr", "Cr", "Cr", "Cr", "Cr", "Cr", "Cr", "Cr", "Cr", "Cr", "Cr", "Cr", "Cr", "Cr", "Cr", "Cr", "Cr", "Cr", "Cr", "Cr", "Cr", "Cr", "Cr", "Cr", "Cr", "Cr", "Cr"], "positions_angstrom": [[-9.087, 12.721, 5.555], [-9.087, 16.356, 5.555], [-5.452, 9.086, 5.555], [-5.452, 12.721, 5.555], [-1.817, 5.451, 5.555], [-1.817, 9.086, 5.555], [-12.722, 16.356, 5.555], [1.817, 5.451, 5.555], [-7.27, 14.538, 5.5], [-10.904, 14.538, 5.5], [-3.635, 10.904, 5.5], [-7.27, 10.904, 5.5], [-0.0, 7.269, 5.5], [-3.635, 7.269, 5.5], [-10.904, 18.173, 5.5], [-0.0, 3.634, 5.5], [-10.904, 10.904, 8.036], [-10.904, 14.539, 8.036], [-7.27, 7.27, 8.036], [-7.27, 10.904, 8.036], [-3.635, 3.635, 8.036], [-3.635, 7.27, 8.036], [0.0, 0.0, 8.036], [0.0, 3.635, 8.036], [-9.087, 12.722, 8.036], [-12.722, 12.722, 8.036], [-5.452, 9.087, 8.036], [-9.087, 9.087, 8.036], [-1.817, 5.452, 8.036], [-5.452, 5.452, 8.036], [1.817, 1.817, 8.036], [-1.817, 1.817, 8.036], [-9.037, 12.679, 10.644], [-12.722, 12.721, 10.597], [-5.478, 9.094, 10.669], [-9.018, 9.043, 10.714], [-1.791, 5.443, 10.669], [-5.452, 5.451, 10.612], [1.768, 1.859, 10.643], [-1.886, 1.86, 10.714], [-10.926, 10.934, 10.6], [-10.904, 14.538, 10.584], [-7.287, 7.271, 10.602], [-7.277, 10.933, 10.641], [-3.617, 3.632, 10.602], [-3.634, 7.268, 10.528], [0.022, -0.03, 10.6], [0.008, 3.605, 10.641], [-10.892, 10.895, 12.984], [-10.904, 14.538, 12.979], [-7.264, 7.155, 13.476], [-7.115, 10.851, 13.496], [-3.638, 3.745, 13.477], [-3.634, 7.268, 12.888], [-14.551, 14.546, 12.984], [-0.154, 3.684, 13.497], [-9.176, 12.835, 13.274], [-12.722, 12.721, 13.242], [-5.375, 8.935, 13.195], [-9.151, 9.22, 13.271], [-1.893, 5.6, 13.195], [-5.451, 5.45, 13.134], [-12.632, 16.242, 13.273], [-1.754, 1.682, 13.271], [-12.424, 17.914, 16.463], [-9.599, 17.477, 16.493], [-11.274, 21.938, 15.392], [-17.26, 22.736, 16.33], [-14.56, 22.06, 15.414], [-16.421, 26.962, 16.424], [-22.107, 27.486, 16.465], [-19.35, 27.03, 16.454], [-21.307, 31.577, 16.476], [-10.604, 19.755, 16.464], [-11.403, 15.662, 16.474], [-13.36, 20.212, 16.455], [-15.452, 24.507, 16.331], [-16.29, 20.282, 16.424], [-18.15, 25.186, 15.412], [-20.287, 29.326, 16.463], [-21.437, 25.306, 15.392], [-23.111, 29.763, 16.492], [-12.007, 19.897, 18.556], [-9.186, 19.497, 18.549], [-14.836, 20.295, 18.512], [-16.88, 24.744, 18.437], [-14.036, 24.324, 18.504], [-19.692, 25.136, 18.535], [-21.704, 29.567, 18.556], [-18.86, 29.142, 18.5], [-24.531, 29.978, 18.556], [-11.007, 17.672, 18.556], [-22.718, 31.801, 18.556], [-13.851, 18.098, 18.5], [-15.83, 22.496, 18.437], [-13.018, 22.104, 18.535], [-18.674, 22.916, 18.505], [-20.703, 27.342, 18.556], [-17.874, 26.944, 18.512], [-23.524, 27.743, 18.55], [-12.418, 17.864, 20.634], [-9.59, 17.461, 20.634], [-11.61, 21.903, 20.634], [-17.264, 22.711, 20.634], [-14.437, 22.307, 20.634], [-16.456, 26.749, 20.634], [-22.11, 27.557, 20.634], [-19.283, 27.153, 20.634], [-21.302, 31.596, 20.634], [-10.6, 19.682, 20.634], [-11.408, 15.643, 20.634], [-13.427, 20.086, 20.634], [-15.446, 24.528, 20.634], [-16.254, 20.49, 20.634], [-18.273, 24.932, 20.634], [-20.293, 29.374, 20.634], [-21.1, 25.336, 20.634], [-23.12, 29.778, 20.634], [-12.014, 19.884, 22.717], [-9.187, 19.48, 22.717], [-14.841, 20.288, 22.717], [-16.86, 24.73, 22.717], [-14.033, 24.326, 22.717], [-19.687, 25.134, 22.717], [-21.706, 29.576, 22.717], [-18.879, 29.173, 22.717], [-24.533, 29.98, 22.717], [-11.004, 17.663, 22.717], [-22.716, 31.798, 22.717], [-13.831, 18.066, 22.717], [-15.85, 22.509, 22.717], [-13.023, 22.105, 22.717], [-18.677, 22.913, 22.717], [-20.696, 27.355, 22.717], [-17.87, 26.951, 22.717], [-23.524, 27.759, 22.717]]}, "notes_on_the_results": {"warnings": ["The first layer has been pulled out of shape. For 4 of its 18 Cr, the nearest atom of the film's other layers is 3.29 to 3.31 Å away, against 2.52 to 2.53 Å as it was laid. Parting the film just behind that layer wasn't calculated.", "The ceramic's top, from which the height is taken, is at its highest O, and 0.34 Å above the bare face's. Of the atoms in its outer 1 Å, 4 of 8 O have risen by 0.38 to 0.40 Å, 4 of 8 Sr have risen by 0.11 Å and 4 of 8 O have sunk by 0.12 to 0.21 Å. The rest have kept their heights within 0.1 Å."]}, "run_times": ["search of a film's placings with PET-MAD (136 atoms): 243 s on 16 vCPUs (AMD EPYC).", "r²SCAN+rVV10 relaxation of a slab in our DFT code (136 atoms): 1,722 s on 60 vCPUs (Intel Xeon).", "r²SCAN+rVV10 relaxation of a slab in our DFT code, 5 runs (64 to 72 atoms): 79 to 2,644 s each on 16 vCPUs (AMD EPYC).", "r²SCAN+rVV10 levels of a slab in our DFT code (136 atoms): 171 s on 60 vCPUs (AMD EPYC)."]}